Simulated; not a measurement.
{"material": "amorphous SiO₂/largely crystalline HfO₂ with an oxide layer of 75% Sr and 25% Ta", "family": "dipole layers between amorphous silica and largely crystalline hafnia", "design": {"dopant": "Sr", "codopant": "Ta", "share": 25}, "added_cations_1e14_per_cm2": {"Sr": 5.44, "Ta": 1.81}, "method": "Learned potentials made this structure. NEP89 quenched the two films, and PET-MAD relaxed them, and then, with every mass set to 25 u, melted the middle of the stack at 5000 K, held it at 3200 K for 4.5 ps, cooled it to 1400 K in 9 ps and then to 100 K, and relaxed it. r²SCAN at 500 eV (PAW, Γ point, dipole correction) then relaxed it for up to 12 steps, towards 0.12 eV/Å. Atoms tagged 0 stayed where the potentials put them, and those tagged 2 moved as one body. The undoped stacks' and crystalline oxides' values were calculated beforehand in the DFT code, with the same PAW files. A threshold shift is the vacuum step of a blank, which is the same stack with a layer of HfO₂, less this stack's.", "check_against_measurements": "This method missed its check: for six elements, differences between mean shifts were 0.32 V off, where 0.25 was allowed and predicting no change gives 0.44. That supports a large change's direction, and not its size. The other quantities are unchecked. Measured with Sr alone, in other stacks: the most negative of five caps of unknown dose (Kirsch et al., Applied Physics Letters, 2008), whose shifts were 0.25 to 0.6 V in size (Sivasubramani et al., VLSI Symposium 2007).", "limits": "There is no silicon channel, gate metal or fixed charge, and the layer was put at the interface by hand. The potentials have no explicit long-range electrostatics. PET-MAD's energies favour large dipoles more than r²SCAN's do, so it probably exaggerates differences between layers. The slab's free faces can set its gap. The melt's height is fixed by an assumed volume for each oxide, which the added thickness mostly repeats.", "note": "This is one small glass. Its step scatters from glass to glass by 0.6 to 1.2 V, depending on the layer, so only the mean of many is a prediction. A state's shares are as the DFT code divides it among the atoms, and another division would give other shares.", "zero_of_the_shifts": "The blank only adds HfO₂ to HfO₂, which should shift nothing, yet its vacuum step lies 0.26 ± 0.05 V from that of the stack with no layer, for an unknown cause. So the zero of these shifts is unsure by about that much, and those from the blank were mostly more negative than the measured ones.", "threshold_shift_of_all_cells_V": {"mean": -0.908, "standard_error": 0.078, "cells": 128, "mean_from_the_stack_with_no_layer": -0.643}, "r2SCAN": {"vacuum_step_hafnia_less_silica_eV": -1.706, "slab_gap_eV": 3.222, "highest_filled_state_shares": {"O": 0.95, "Si": 0.04, "Hf": 0.0, "Ta": 0.0, "Sr": 0.01}, "lowest_empty_state_shares": {"O": 0.35, "Si": 0.0, "Hf": 0.15, "Ta": 0.5, "Sr": 0.0}, "threshold_shift_V": 0.738, "largest_force_left_eV_per_angstrom": 0.07, "dopants": {"Sr": {"effective_coordination_number": 5.02, "oxygen_bond_angstrom": 2.525, "share_of_its_oxygens_on_Si": 0.58, "share_of_its_oxygens_on_Hf": 0.5}, "Ta": {"effective_coordination_number": 4.78, "oxygen_bond_angstrom": 1.943, "share_of_its_oxygens_on_Si": 0.09, "share_of_its_oxygens_on_Hf": 0.91}}, "Si_O_Si_bridges": 40, "oxygens_on_one_Si": 16, "O_O_bonds": 0}, "structure_from_the_learned_potentials": {"cell_angstrom": [10.5, 10.5, 30.0], "elements": "O O O Si O O Si O O Si Si Si O O Si Si O Si O Si O Si Si Si O O Si O Si O O O Si Si O O Si O O Si O O Si O O O O O O O O O O Si O Si Si O O Si O O O O O O O O Si O O O O Hf Hf O O O O O O O O Hf Hf O O Hf O O O Hf O O O O Hf Hf O O O O Hf O Hf O O O Hf O Hf Hf O O O O O Hf Hf Hf O O O Hf Hf O O Hf O Hf O O O Hf O Hf O O O O Hf O Hf O Ta Sr O O O Sr O O O O O O O O Sr Ta Sr Sr Sr", "tags": "0110111100111100010000100000110111010111101111010000110011100111100010102121122122212112121111111122221112222122121112211221221112222211211222111111111111111111111", "positions_angstrom": [[9.99, 1.163, 5.684], [4.147, 7.18, 11.058], [8.192, 4.306, 15.313], [6.334, 0.602, 7.474], [10.166, 8.154, 9.631], [7.694, 5.376, 12.862], [5.58, 0.387, 12.434], [0.469, 9.137, 11.758], [8.33, 4.993, 8.176], [7.31, 4.896, 9.44], [10.402, 1.721, 9.555], [3.611, 7.674, 9.62], [6.559, 1.003, 11.226], [0.511, 2.97, 10.359], [10.016, 8.405, 8.064], [2.273, 7.023, 7.294], [2.165, 5.665, 6.396], [7.443, 6.544, 11.833], [5.89, 4.426, 8.76], [10.462, 2.546, 6.473], [2.137, 4.033, 8.465], [7.879, 7.685, 6.25], [2.946, 1.835, 12.067], [8.198, 4.75, 6.56], [9.816, 9.944, 7.564], [5.176, 10.099, 6.922], [4.969, 8.501, 7.144], [7.59, 0.715, 6.455], [7.951, 5.911, 15.582], [7.109, 6.336, 10.253], [8.616, 7.689, 7.688], [2.389, 0.294, 11.854], [0.466, 2.301, 13.943], [9.589, 8.572, 11.062], [2.608, 6.528, 8.819], [7.923, 3.939, 10.55], [9.007, 10.452, 6.238], [3.242, 8.952, 16.686], [1.968, 2.382, 13.236], [7.687, 0.4, 10.235], [6.623, 6.808, 15.511], [3.49, 7.952, 6.699], [4.744, 7.974, 12.362], [8.356, 9.613, 10.978], [8.89, 1.419, 9.991], [7.971, 0.615, 19.598], [8.546, 9.016, 5.487], [8.955, 7.349, 11.915], [6.987, 0.029, 8.839], [0.841, 7.789, 7.343], [8.214, 6.169, 5.717], [1.482, 3.083, 6.112], [3.008, 2.74, 10.728], [9.19, 0.423, 20.71], [6.249, 7.796, 6.406], [5.566, 3.624, 7.361], [1.924, 3.846, 10.087], [6.348, 7.581, 12.466], [0.805, 0.381, 9.771], [2.477, 4.132, 6.88], [10.492, 2.224, 8.056], [6.499, 0.177, 13.694], [3.964, 7.796, 13.746], [2.578, 8.933, 9.933], [4.459, 1.58, 12.605], [5.664, 2.043, 7.674], [4.088, 3.887, 6.733], [4.992, 8.235, 8.732], [1.593, 9.899, 10.775], [6.736, 4.058, 6.313], [1.694, 5.109, 10.981], [9.41, 3.754, 6.13], [3.639, 0.422, 22.499], [3.647, 0.3, 20.437], [2.226, 5.679, 22.984], [10.342, 5.825, 20.522], [0.408, 0.842, 14.766], [8.847, 2.18, 24.464], [8.849, 9.176, 24.465], [2.857, 5.595, 20.772], [1.111, 0.429, 22.699], [6.362, 3.93, 22.699], [0.789, 9.18, 24.511], [9.936, 0.512, 16.545], [10.143, 0.428, 24.091], [0.583, 5.692, 17.136], [5.406, 6.982, 18.936], [2.227, 9.178, 22.985], [2.653, 0.499, 18.734], [8.848, 5.68, 24.466], [5.934, 2.809, 14.848], [9.158, 4.006, 20.436], [7.718, 2.555, 21.051], [7.917, 3.73, 18.795], [7.764, 5.618, 20.691], [4.844, 1.976, 20.326], [3.953, 7.574, 20.288], [1.105, 1.946, 19.018], [8.89, 7.423, 22.507], [3.597, 9.176, 24.457], [8.891, 0.424, 22.508], [0.788, 2.18, 24.512], [1.849, 9.122, 18.049], [0.252, 0.166, 18.324], [1.232, 5.735, 19.055], [6.363, 0.431, 22.699], [3.637, 3.926, 22.501], [1.109, 3.929, 22.696], [4.89, 7.429, 24.086], [0.284, 7.72, 18.801], [7.479, 9.18, 22.992], [2.225, 2.18, 22.984], [7.651, 8.939, 20.972], [6.036, 2.179, 24.512], [4.908, 9.369, 20.019], [8.192, 7.548, 18.716], [0.098, 3.861, 18.957], [4.89, 0.428, 24.085], [10.143, 3.928, 24.09], [9.607, 7.629, 17.092], [8.673, 2.137, 16.468], [1.112, 7.428, 22.698], [6.364, 7.43, 22.701], [6.64, 2.26, 19.436], [4.89, 3.928, 24.085], [6.037, 5.678, 24.513], [0.613, 8.965, 16.405], [6.912, 5.676, 18.763], [9.194, 6.909, 15.16], [7.477, 2.18, 22.991], [3.595, 2.177, 24.455], [3.597, 5.68, 24.456], [0.79, 5.678, 24.511], [10.142, 7.428, 24.09], [8.578, 9.421, 16.599], [9.23, 7.774, 20.454], [3.639, 7.424, 22.5], [10.12, 1.801, 20.484], [2.515, 9.079, 20.82], [8.888, 3.927, 22.508], [7.478, 5.68, 22.993], [6.037, 9.181, 24.512], [10.068, 3.92, 16.636], [10.1, 9.593, 20.636], [6.809, 3.042, 16.349], [7.351, 2.98, 12.789], [0.42, 3.644, 14.898], [2.722, 7.258, 18.74], [6.223, 1.644, 17.574], [6.703, 9.386, 18.46], [8.443, 5.757, 17.203], [9.749, 2.458, 12.93], [0.678, 2.282, 17.09], [5.42, 4.318, 19.77], [6.017, 4.597, 17.136], [4.815, 9.554, 11.919], [2.401, 2.216, 20.828], [2.658, 3.894, 18.846], [7.689, 8.757, 14.269], [3.731, 3.786, 20.359], [10.073, 4.718, 11.943], [4.347, 6.781, 16.247], [2.257, 9.48, 14.512]]}, "structure_after_r2SCAN": {"cell_angstrom": [10.5, 10.5, 30.0], "elements": "O O O Si O O Si O O Si Si Si O O Si Si O Si O Si O Si Si Si O O Si O Si O O O Si Si O O Si O O Si O O Si O O O O O O O O O O Si O Si Si O O Si O O O O O O O O Si O O O O Hf Hf O O O O O O O O Hf Hf O O Hf O O O Hf O O O O Hf Hf O O O O Hf O Hf O O O Hf O Hf Hf O O O O O Hf Hf Hf O O O Hf Hf O O Hf O Hf O O O Hf O Hf O O O O Hf O Hf O Ta Sr O O O Sr O O O O O O O O Sr Ta Sr Sr Sr", "tags": "0110111100111100010000100000110111010111101111010000110011100111100010102121122122212112121111111122221112222122121112211221221112222211211222111111111111111111111", "positions_angstrom": [[9.99, 1.163, 5.684], [4.193, 7.206, 11.058], [8.503, 4.512, 15.228], [6.334, 0.602, 7.474], [10.189, 8.156, 9.625], [7.728, 5.427, 12.828], [5.63, 0.423, 12.405], [0.501, 9.194, 11.739], [8.33, 4.993, 8.176], [7.31, 4.896, 9.44], [10.439, 1.738, 9.556], [3.62, 7.675, 9.619], [6.601, 1.031, 11.205], [0.584, 2.96, 10.371], [10.016, 8.405, 8.064], [2.273, 7.023, 7.294], [2.165, 5.665, 6.396], [7.486, 6.596, 11.804], [5.89, 4.426, 8.76], [10.462, 2.546, 6.473], [2.137, 4.033, 8.465], [7.879, 7.685, 6.25], [3.035, 1.899, 11.982], [8.198, 4.75, 6.56], [9.816, 9.944, 7.564], [5.176, 10.099, 6.922], [4.969, 8.501, 7.144], [7.59, 0.715, 6.455], [8.298, 6.122, 15.477], [7.133, 6.346, 10.235], [8.616, 7.689, 7.688], [2.426, 0.372, 11.811], [0.63, 2.483, 13.859], [9.636, 8.611, 11.047], [2.608, 6.528, 8.819], [7.948, 3.94, 10.53], [9.007, 10.452, 6.238], [3.661, 9.214, 16.556], [2.091, 2.563, 13.097], [7.719, 0.42, 10.212], [6.973, 7.026, 15.435], [3.49, 7.952, 6.699], [4.827, 8.022, 12.33], [8.395, 9.643, 10.975], [8.925, 1.44, 9.995], [8.518, 0.882, 19.463], [8.546, 9.016, 5.487], [9.006, 7.381, 11.884], [6.987, 0.029, 8.839], [0.841, 7.789, 7.343], [8.214, 6.169, 5.717], [1.482, 3.083, 6.112], [3.124, 2.765, 10.628], [9.729, 0.664, 20.578], [6.249, 7.796, 6.406], [5.566, 3.624, 7.361], [1.983, 3.853, 10.077], [6.437, 7.686, 12.415], [0.834, 0.39, 9.733], [2.477, 4.132, 6.88], [10.492, 2.224, 8.056], [6.53, 0.206, 13.674], [4.1, 7.843, 13.74], [2.601, 8.944, 9.942], [4.515, 1.614, 12.591], [5.664, 2.043, 7.674], [4.088, 3.887, 6.733], [4.992, 8.235, 8.732], [1.63, 9.942, 10.757], [6.736, 4.058, 6.313], [1.766, 5.118, 10.966], [9.41, 3.754, 6.13], [4.206, 0.691, 22.373], [4.155, 0.565, 20.292], [2.793, 5.948, 22.858], [10.874, 6.106, 20.401], [0.684, 1.042, 14.688], [9.414, 2.449, 24.337], [9.416, 9.445, 24.338], [3.371, 5.852, 20.653], [1.678, 0.698, 22.572], [6.929, 4.199, 22.573], [1.356, 9.449, 24.384], [10.294, 0.733, 16.475], [10.71, 0.697, 23.964], [0.99, 5.929, 17.01], [5.907, 7.205, 18.904], [2.794, 9.447, 22.858], [3.139, 0.761, 18.603], [9.415, 5.949, 24.34], [6.199, 2.926, 14.839], [9.705, 4.274, 20.32], [8.286, 2.8, 20.93], [8.48, 3.985, 18.672], [8.306, 5.876, 20.574], [5.362, 2.229, 20.237], [4.434, 7.836, 20.167], [1.597, 2.185, 18.868], [9.457, 7.692, 22.38], [4.164, 9.445, 24.331], [9.458, 0.693, 22.381], [1.355, 2.448, 24.385], [2.299, 9.381, 17.924], [0.732, 0.412, 18.203], [1.733, 5.997, 18.912], [6.93, 0.7, 22.572], [4.204, 4.195, 22.374], [1.676, 4.198, 22.57], [5.457, 7.698, 23.959], [0.767, 7.963, 18.649], [8.046, 9.449, 22.865], [2.792, 2.449, 22.857], [8.194, 9.217, 20.84], [6.603, 2.448, 24.386], [5.384, 9.63, 19.857], [8.693, 7.779, 18.587], [0.672, 4.127, 18.895], [5.457, 0.697, 23.958], [10.71, 4.197, 23.964], [10.055, 7.841, 16.935], [9.033, 2.343, 16.363], [1.679, 7.697, 22.571], [6.93, 7.699, 22.574], [7.158, 2.547, 19.354], [5.457, 4.197, 23.958], [6.604, 5.947, 24.386], [1.027, 9.201, 16.29], [7.393, 5.915, 18.668], [9.534, 7.108, 15.005], [8.044, 2.449, 22.864], [4.162, 2.446, 24.328], [4.164, 5.949, 24.329], [1.357, 5.946, 24.384], [10.709, 7.697, 23.963], [8.978, 9.628, 16.463], [9.755, 8.023, 20.313], [4.206, 7.693, 22.373], [10.669, 2.034, 20.356], [3.028, 9.358, 20.711], [9.454, 4.196, 22.381], [8.045, 5.948, 22.866], [6.604, 9.45, 24.385], [10.412, 4.169, 16.544], [10.639, 9.831, 20.51], [7.175, 3.242, 16.264], [7.43, 3.018, 12.714], [0.651, 3.855, 14.772], [3.22, 7.519, 18.605], [6.661, 1.867, 17.542], [7.214, 9.651, 18.364], [8.864, 5.983, 17.07], [9.845, 2.577, 12.929], [1.024, 2.545, 16.987], [5.995, 4.526, 19.695], [6.443, 4.804, 17.086], [4.824, 9.608, 11.902], [2.924, 2.508, 20.683], [3.243, 4.204, 18.677], [7.966, 8.944, 14.165], [4.253, 4.039, 20.222], [10.13, 4.81, 11.886], [4.67, 6.973, 16.111], [2.648, 9.747, 14.43]]}, "run_times": ["melt and quench of 2 cells with the learned potential PET-MAD, 64 runs (163 atoms): 2,571 to 5,003 s each on 4 vCPUs (AMD EPYC, Intel Xeon).", "r²SCAN relaxation, 128 runs (163 atoms): 130 to 856 s each on 16 vCPUs (AMD EPYC, Intel Xeon).", "HSE06 single point, 4 runs (163 atoms): 419 to 709 s each on 16 vCPUs (AMD EPYC, Intel Xeon)."]}